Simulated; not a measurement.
{"material": "amorphous Ta₀.₆Ti₀.₄O₂.₃ on 4H-SiC", "family": "amorphous insulators on GaN and silicon carbide", "design": {"channel": "4H-SiC", "host": "Ta", "guest": "Ti", "share": 0.4, "nitrogen": 0}, "what": "band alignment of amorphous Ta₀.₆Ti₀.₄O₂.₃ on 4H-SiC(0001)", "method": "The line-up is the mean of 10 stacks in r²SCAN, and the insulator's edges are the median of 6 vibrating cells in dielectric-dependent PBE0. All were quenched with the learned potential PET-MAD. The channel's edges are HSE06's, with spin–orbit coupling. The code is our DFT code, but for the channel's lattice and spin–orbit shift and the permittivity, which are VASP's. The interfaces are abrupt, with no interlayer. A stack has a gap if r²SCAN gives it over 0.3 eV at its one k-point. The others are averaged in, and the barriers are unsound if they are the majority. The optical permittivity is from r²SCAN in VASP.", "check_against_measurements": {"summary": "Barriers for holes were compared with 18 photoemission values from three groups, mostly of simple oxides on GaN. A change of insulator within one group's values was 0.63 eV off, against 1.03 eV for predicting no change, but among the metal oxides alone it was hardly better than predicting no change. Barriers for electrons failed the same check (1.6 eV off, no better than no change), and oxynitrides, the interface's own dipole and the other properties are unchecked.", "properties": {"barrier for holes": {"bar": "missed, with an error in a change of 0.63 eV, where 0.5 was allowed and predicting no change gives 1.03", "least_change_taken_as_resolved": "0.65 eV"}}, "failed": {"barrier for electrons": "an error in a change of 1.63 eV, against a bar of 0.50 and 1.60 for predicting no change"}}, "caveats": ["The hybrid's gaps of these glasses can miss those of real films by about 2 eV either way. Silica's is 9.9 eV against a measured 8.9 (Afanas'ev and Stesmans, 2000), and MgO's barriers on GaN are 2.3 eV for holes and 0.1 for electrons, against a measured 1.2 and 2.8 (Supardan and colleagues, 2019)."], "caution": "Some of these results are doubtful; see the notes after them.", "percent_of_stacks_with_a_gap": 100.0, "channel_gap_ev": 3.137, "values": {"electron_barrier_ev": 0.003, "hole_barrier_ev": 2.162, "insulator_gap_ev": 5.302, "density_g_cm3": 5.52, "optical_permittivity": 4.055}, "standard_errors_of_sampling": {"electron_barrier_ev": 0.096, "hole_barrier_ev": 0.092, "insulator_gap_ev": 0.125, "density_g_cm3": 0.1, "optical_permittivity": 0.105}, "definitions": "The barrier for holes is the channel's valence edge less the insulator's, and that for electrons is the insulator's conduction edge less the channel's. By our own rule, the glass's valence edge passes over one filled level for every 20 anions, which in oxides usually puts it 0.2 to 0.7 eV under the highest, and with nitrogen can put it further. Its conduction edge passes over up to as many empty levels that are spread over fewer than ten atoms.", "notes_on_the_results": {"known_limit": "Against 12 measured cases on GaN and SiC, ten of this method's conduction edges were within about 0.8 eV, as often high as low. MgO's was about 3 eV too low, and that of an oxide of Al and Ti 1.5 eV too high. So a change in the barrier for electrons between insulators was no better than predicting none. "}, "run_times": ["r²SCAN and HSE06 on the channel's crystal in our DFT code (8 atoms): 8 s on 16 vCPUs (Intel Xeon).", "melt, quench and vibrations of the glass with PET-MAD, 6 runs (99 atoms): 1,526 to 2,087 s each on 4 vCPUs (AMD EPYC).", "r²SCAN relaxation of the glass in our DFT code, 6 runs (99 atoms): 142 to 1,364 s each on 16 vCPUs (AMD EPYC, Intel Xeon).", "levels of the glass in our DFT code, once with HSE06 and twice with dielectric-dependent PBE0, 6 runs (99 atoms): 264 to 452 s each on 16 vCPUs (AMD EPYC, Intel Xeon).", "melt and quench of the insulator on the channel with PET-MAD, 10 runs (279 atoms): 849 to 2,182 s each on 16 vCPUs (AMD EPYC, Intel Xeon).", "r²SCAN relaxation of the stack in our DFT code, 10 runs (375 atoms): 175 to 497 s each on 16 vCPUs (AMD EPYC, Intel Xeon)."]}